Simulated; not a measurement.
{"formula": "Rb2CaP2O6", "space_group": "R-3m", "property": "elastic stiffness", "method": {"name": "r²SCAN, from the stresses under strains of about 1% with the atoms relaxed, at 0 K", "program": "dft", "known_error": "In our tests of r²SCAN on semiconductors and insulators without moments, the bulk modulus was typically 6% from the measured one (167 crystals), and the shear modulus 4%, mostly too high (57)."}, "notes": ["The constants are the independent ones, in Voigt's notation, with x along a and y in the plane of a and b.", "The first three moduli are a polycrystal's, as Hill's means of Reuss's and Voigt's bounds, and they give the sound speeds and the Debye temperature. The hydrostatic bulk modulus is a single crystal's, in the limit of zero pressure. The minimum conductivity is Cahill's estimate of what vibrations alone would carry in the same solid fully disordered, at high temperature, and isn't the crystal's.", "An elastically stable crystal can still have unstable vibrations.", "The remaining notes are on the crystal's structure and ground state.", "The gap in r²SCAN is typically 20 to 30% too narrow, by our tests."], "values": {"bulk_modulus_GPa": 71.2, "shear_modulus_GPa": 37.0, "young_modulus_GPa": 94.6, "poisson_ratio": 0.28, "elastically_stable": true, "elastic_constants_GPa": {"C11": 138, "C12": 44.2, "C13": 43.7, "C33": 105, "C44": 31.8, "C14": -10.8}, "density_g_per_cm3": 3.58, "hydrostatic_bulk_modulus_GPa": 70.6, "bulk_modulus_bounds_GPa": [70.6, 71.7], "shear_modulus_bounds_GPa": [35.1, 38.9], "universal_anisotropy_index": 0.55, "bulk_over_shear_modulus": 1.92, "young_moduli_along_x_y_z_GPa": [109, 109, 84.6], "linear_compressibilities_along_x_y_z_per_TPa": [4.0, 4.0, 6.17], "longitudinal_sound_speed_km_per_s": 5.8, "transverse_sound_speed_km_per_s": 3.22, "mean_sound_speed_km_per_s": 3.58, "debye_temperature_K": 427, "minimum_lattice_thermal_conductivity_W_per_m_K": 1.1}, "structure": {"cell": {"a": 5.883, "c": 17.136}, "sites": [["Rb", "6c", 0, 0, 0.2281], ["Ca", "3a", 0, 0, 0], ["P", "6c", 0, 0, 0.4362], ["O", "18h", 0.1445, 0.8555, 0.5889]], "relaxed_in": "r²SCAN", "starting_structure": "a calculated one from the Alexandria database"}, "ground_state": {"method": "r²SCAN", "program": "dft", "energy_above_hull_meV_per_atom": 0, "magnetic_order": "none"}, "run_times": {"this_property": ["r²SCAN relaxation in a fixed cell for the elastic constants, 4 runs (11 atoms, 100 k-points): from 9 s (5 steps) to 16 s (7 steps) on 16 vCPUs (Intel Xeon), summing to 53 s.", "r²SCAN relaxation in a fixed cell for the elastic constants (11 atoms, 100 k-points, 1 step): 6 s on 4 vCPUs (Intel Xeon).", "Together these used 15 vCPU-minutes."]}}